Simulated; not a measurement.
{"material": "amorphous SiO₂/largely crystalline HfO₂ with an oxide layer of 50% Mo and 50% Zr", "family": "dipole layers between amorphous silica and largely crystalline hafnia", "design": {"dopant": "Zr", "codopant": "Mo", "share": 50}, "added_cations_1e14_per_cm2": {"Mo": 3.63, "Zr": 3.63}, "method": "Learned potentials made this structure. NEP89 quenched the two films, and PET-MAD relaxed them, and then, with every mass set to 25 u, melted the middle of the stack at 5000 K, held it at 3200 K for 4.5 ps, cooled it to 1400 K in 9 ps and then to 100 K, and relaxed it. r²SCAN at 500 eV (PAW, Γ point, dipole correction) then relaxed it for up to 12 steps, towards 0.12 eV/Å. Atoms tagged 0 stayed where the potentials put them, and those tagged 2 moved as one body. The undoped stacks' and crystalline oxides' values were calculated beforehand in the DFT code, with the same PAW files. A threshold shift is the vacuum step of a blank, which is the same stack with a layer of HfO₂, less this stack's.", "check_against_measurements": "This method missed its check: for six elements, differences between mean shifts were 0.32 V off, where 0.25 was allowed and predicting no change gives 0.44. That supports a large change's direction, and not its size. The other quantities are unchecked. No measured shift was compared for Mo. No measured shift was compared for Zr.", "limits": "There is no silicon channel, gate metal or fixed charge, and the layer was put at the interface by hand. The potentials have no explicit long-range electrostatics. PET-MAD's energies favour large dipoles more than r²SCAN's do, so it probably exaggerates differences between layers. The slab's free faces can set its gap. The melt's height is fixed by an assumed volume for each oxide, which the added thickness mostly repeats.", "note": "This is one small glass. Its step scatters from glass to glass by 0.6 to 1.2 V, depending on the layer, so only the mean of many is a prediction. A state's shares are as the DFT code divides it among the atoms, and another division would give other shares.", "zero_of_the_shifts": "The blank only adds HfO₂ to HfO₂, which should shift nothing, yet its vacuum step lies 0.26 ± 0.05 V from that of the stack with no layer, for an unknown cause. So the zero of these shifts is unsure by about that much, and those from the blank were mostly more negative than the measured ones. This layer's mean shift is negative from the blank and positive from the stack with no layer, so the calculation doesn't show which way it moves a threshold.", "threshold_shift_of_all_cells_V": {"mean": -0.153, "standard_error": 0.071, "cells": 123, "mean_from_the_stack_with_no_layer": 0.115}, "r2SCAN": {"vacuum_step_hafnia_less_silica_eV": -1.716, "slab_gap_eV": 2.569, "highest_filled_state_shares": {"O": 0.95, "Si": 0.04, "Hf": 0.0, "Zr": 0.01, "Mo": 0.0}, "lowest_empty_state_shares": {"O": 0.39, "Si": 0.0, "Hf": 0.02, "Zr": 0.01, "Mo": 0.58}, "threshold_shift_V": 0.662, "largest_force_left_eV_per_angstrom": 0.071, "dopants": {"Mo": {"effective_coordination_number": 3.88, "oxygen_bond_angstrom": 1.787, "share_of_its_oxygens_on_Si": 0.06, "share_of_its_oxygens_on_Hf": 0.44}, "Zr": {"effective_coordination_number": 4.71, "oxygen_bond_angstrom": 2.034, "share_of_its_oxygens_on_Si": 0.35, "share_of_its_oxygens_on_Hf": 0.35}}, "Si_O_Si_bridges": 44, "oxygens_on_one_Si": 8, "O_O_bonds": 0}, "structure_from_the_learned_potentials": {"cell_angstrom": [10.5, 10.5, 30.0], "elements": "O Si O O O Si Si Si Si O O Si O O Si O O Si O O O Si O O O O O Si Si Si O O O O O Si O Si O Si O O O Si Si O O O Si Si O O Si O Si O O O O O O Si O O Si O O O O O O Si Hf O O Hf O Hf O Hf O O Hf O Hf O O O O O Hf Hf Hf O O Hf O O O Hf O Hf O Hf O O O O Hf Hf Hf Hf O Hf O O O Hf O O O O O Hf O Hf O O O O Hf O O O O Hf O O O O O Hf O O O O O O O O Zr O O Mo Mo O Mo O O O Mo O Zr O O Zr O Zr O O O O", "tags": "0001011010000111101011011110001101000101110000011001111010000110010101112222112111222211111122212211222211112211122221122121221111122111212222111111111111111111111111111111", "positions_angstrom": [[9.705, 2.914, 5.274], [5.353, 4.503, 6.685], [2.316, 9.972, 5.799], [6.14, 3.638, 10.683], [0.91, 6.389, 7.615], [8.912, 6.737, 12.186], [5.526, 2.122, 10.89], [0.956, 6.766, 6.016], [1.265, 7.188, 11.794], [6.154, 0.969, 7.881], [7.594, 1.298, 5.713], [10.492, 2.656, 8.425], [0.578, 3.699, 7.329], [7.388, 8.909, 9.988], [2.87, 1.164, 11.349], [1.597, 7.096, 10.178], [2.595, 0.029, 10.154], [9.18, 1.547, 6.051], [5.122, 9.88, 9.911], [6.654, 5.392, 6.306], [2.39, 2.549, 10.745], [5.81, 9.094, 13.85], [1.204, 1.643, 8.803], [1.033, 8.71, 12.214], [8.745, 7.963, 13.233], [4.381, 1.534, 11.951], [1.678, 4.543, 11.854], [7.882, 5.614, 7.311], [3.874, 9.891, 6.336], [2.011, 6.292, 8.801], [10.472, 6.326, 12.275], [6.36, 6.278, 9.928], [5.508, 2.968, 6.168], [0.398, 3.126, 16.243], [10.183, 0.298, 5.702], [0.75, 9.684, 6.265], [4.953, 0.424, 5.633], [7.598, 7.343, 9.585], [9.308, 1.839, 7.65], [2.808, 5.128, 12.855], [0.102, 10.421, 10.501], [4.381, 4.943, 12.621], [0.666, 5.363, 5.193], [6.073, 1.426, 6.315], [3.725, 6.947, 6.498], [9.153, 5.271, 6.467], [5.13, 4.514, 8.306], [2.225, 4.765, 9.299], [1.518, 3.826, 10.418], [10.303, 4.247, 6.008], [4.221, 5.457, 6.041], [10.488, 3.49, 9.861], [1.187, 0.092, 9.267], [9.889, 10.499, 13.185], [6.3, 4.705, 9.435], [3.804, 10.355, 7.9], [1.833, 0.682, 12.503], [2.442, 7.147, 5.562], [4.506, 8.368, 6.261], [0.769, 9.697, 7.898], [0.193, 8.203, 5.799], [6.42, 9.892, 10.846], [6.76, 1.018, 10.966], [7.91, 7.113, 7.962], [4.909, 0.551, 8.85], [2.499, 6.714, 12.758], [7.689, 4.542, 8.533], [4.623, 1.963, 9.536], [3.37, 6.848, 8.094], [6.02, 9.297, 12.261], [8.817, 6.966, 10.562], [0.542, 10.235, 12.094], [0.907, 6.527, 24.369], [0.898, 2.525, 22.801], [0.906, 5.05, 22.985], [4.404, 1.273, 24.381], [9.692, 3.695, 21.136], [2.574, 4.925, 19.419], [2.656, 5.377, 24.801], [9.652, 10.198, 19.566], [4.391, 8.916, 19.168], [9.658, 8.906, 21.166], [6.154, 3.937, 23.275], [6.156, 0.125, 24.807], [0.903, 1.27, 24.381], [7.902, 10.304, 22.987], [9.654, 1.109, 21.014], [2.579, 3.644, 21.108], [2.68, 8.9, 21.1], [4.383, 3.754, 19.314], [6.169, 4.845, 19.504], [4.375, 2.252, 20.636], [7.905, 6.526, 24.372], [4.401, 7.774, 22.793], [0.904, 10.305, 22.979], [9.564, 1.762, 17.207], [2.653, 2.567, 24.755], [7.9, 2.527, 22.795], [4.39, 6.192, 18.788], [2.736, 10.166, 19.183], [6.157, 7.816, 24.749], [7.904, 1.275, 24.379], [4.406, 10.302, 22.992], [2.654, 3.935, 23.279], [7.953, 3.789, 19.312], [2.79, 10.406, 17.206], [2.493, 1.144, 20.606], [6.358, 3.554, 14.208], [6.154, 9.188, 23.277], [9.654, 9.191, 23.265], [7.852, 7.616, 20.657], [0.841, 2.336, 20.633], [7.959, 9.063, 19.231], [4.405, 6.521, 24.376], [2.648, 7.819, 24.746], [9.647, 2.571, 24.757], [7.9, 7.776, 22.786], [9.692, 5.047, 19.463], [0.885, 9.103, 19.236], [9.656, 5.382, 24.799], [4.404, 5.05, 22.986], [6.164, 3.622, 21.154], [9.655, 7.822, 24.736], [0.944, 7.607, 20.653], [4.401, 2.523, 22.796], [2.653, 9.188, 23.271], [6.256, 4.667, 17.435], [6.11, 6.39, 20.815], [7.518, 5.531, 15.374], [6.136, 8.914, 21.102], [4.398, 7.596, 20.687], [9.656, 0.127, 24.797], [6.155, 5.375, 24.8], [9.58, 6.458, 20.873], [0.374, 1.201, 18.72], [7.952, 2.306, 20.673], [2.65, 0.125, 24.8], [2.747, 6.377, 20.829], [7.904, 5.054, 22.984], [0.907, 7.776, 22.783], [6.152, 2.568, 24.75], [9.653, 3.939, 23.28], [6.267, 1.164, 20.701], [0.852, 3.748, 19.166], [7.806, 2.658, 16.388], [4.879, 5.254, 15.485], [9.552, 0.184, 16.202], [7.818, 6.346, 18.92], [6.223, 7.28, 16.972], [5.727, 7.487, 14.03], [6.051, 5.604, 13.546], [2.647, 4.884, 17.199], [4.985, 2.31, 16.227], [4.661, 6.42, 16.884], [1.469, 4.534, 15.859], [8.874, 7.775, 16.261], [8.07, 6.351, 16.849], [4.534, 9.849, 14.501], [2.43, 4.376, 14.308], [7.094, 9.805, 14.571], [6.297, 3.475, 15.964], [3.545, 7.578, 16.408], [8.973, 9.417, 14.592], [7.741, 5.667, 12.532], [4.42, 0.964, 19.06], [4.447, 0.254, 16.261], [0.914, 6.233, 19.141], [6.126, 10.191, 19.232], [9.336, 5.197, 17.364], [0.575, 5.914, 15.565], [8.252, 1.134, 18.797], [5.978, 10.184, 17.246]]}, "structure_after_r2SCAN": {"cell_angstrom": [10.5, 10.5, 30.0], "elements": "O Si O O O Si Si Si Si O O Si O O Si O O Si O O O Si O O O O O Si Si Si O O O O O Si O Si O Si O O O Si Si O O O Si Si O O Si O Si O O O O O O Si O O Si O O O O O O Si Hf O O Hf O Hf O Hf O O Hf O Hf O O O O O Hf Hf Hf O O Hf O O O Hf O Hf O Hf O O O O Hf Hf Hf Hf O Hf O O O Hf O O O O O Hf O Hf O O O O Hf O O O O Hf O O O O O Hf O O O O O O O O Zr O O Mo Mo O Mo O O O Mo O Zr O O Zr O Zr O O O O", "tags": "0001011010000111101011011110001101000101110000011001111010000110010101112222112111222211111122212211222211112211122221122121221111122111212222111111111111111111111111111111", "positions_angstrom": [[9.705, 2.914, 5.274], [5.353, 4.503, 6.685], [2.316, 9.972, 5.799], [6.149, 3.649, 10.679], [0.91, 6.389, 7.615], [8.959, 6.682, 12.114], [5.537, 2.132, 10.877], [0.956, 6.766, 6.016], [1.318, 7.184, 11.783], [6.154, 0.969, 7.881], [7.594, 1.298, 5.713], [10.492, 2.656, 8.425], [0.578, 3.699, 7.329], [7.406, 8.939, 9.91], [2.881, 1.179, 11.326], [1.64, 7.113, 10.171], [2.612, 0.042, 10.137], [9.18, 1.547, 6.051], [5.129, 9.896, 9.928], [6.654, 5.392, 6.306], [2.419, 2.565, 10.715], [5.898, 8.997, 13.785], [1.204, 1.643, 8.803], [1.104, 8.703, 12.233], [8.767, 7.876, 13.185], [4.392, 1.548, 11.936], [1.67, 4.536, 11.822], [7.882, 5.614, 7.311], [3.874, 9.891, 6.336], [2.011, 6.292, 8.801], [10.521, 6.312, 12.214], [6.377, 6.287, 9.937], [5.508, 2.968, 6.168], [0.491, 2.978, 16.06], [10.183, 0.298, 5.702], [0.75, 9.684, 6.265], [4.953, 0.424, 5.633], [7.604, 7.363, 9.563], [9.308, 1.839, 7.65], [2.855, 5.085, 12.766], [0.124, 10.381, 10.486], [4.414, 4.913, 12.465], [0.666, 5.363, 5.193], [6.073, 1.426, 6.315], [3.725, 6.947, 6.498], [9.153, 5.271, 6.467], [5.13, 4.514, 8.306], [2.215, 4.762, 9.279], [1.514, 3.82, 10.39], [10.303, 4.247, 6.008], [4.221, 5.457, 6.041], [10.479, 3.484, 9.859], [1.199, 0.087, 9.253], [9.893, 10.457, 13.14], [6.303, 4.715, 9.43], [3.804, 10.355, 7.9], [1.828, 0.706, 12.47], [2.442, 7.147, 5.562], [4.506, 8.368, 6.261], [0.769, 9.697, 7.898], [0.193, 8.203, 5.799], [6.467, 9.912, 10.807], [6.778, 1.04, 10.937], [7.91, 7.113, 7.962], [4.909, 0.551, 8.85], [2.534, 6.671, 12.755], [7.689, 4.542, 8.533], [4.631, 1.969, 9.528], [3.37, 6.848, 8.094], [6.144, 9.28, 12.218], [8.844, 6.996, 10.516], [0.571, 10.213, 12.072], [0.932, 6.321, 24.175], [0.924, 2.319, 22.607], [0.932, 4.844, 22.791], [4.43, 1.067, 24.187], [9.728, 3.501, 20.936], [2.608, 4.75, 19.241], [2.682, 5.171, 24.607], [9.686, 10.028, 19.365], [4.411, 8.74, 18.984], [9.686, 8.723, 20.961], [6.18, 3.73, 23.081], [6.182, -0.081, 24.613], [0.928, 1.064, 24.186], [7.928, 10.098, 22.792], [9.686, 0.913, 20.837], [2.608, 3.458, 20.912], [2.706, 8.712, 20.908], [4.415, 3.579, 19.124], [6.194, 4.675, 19.327], [4.407, 2.072, 20.438], [7.931, 6.32, 24.177], [4.427, 7.568, 22.599], [0.93, 10.099, 22.785], [9.629, 1.659, 17.067], [2.679, 2.361, 24.561], [7.925, 2.321, 22.601], [4.441, 6.033, 18.623], [2.758, 9.99, 19.004], [6.183, 7.61, 24.555], [7.93, 1.069, 24.185], [4.431, 10.095, 22.798], [2.68, 3.729, 23.085], [7.984, 3.639, 19.136], [2.803, 10.228, 17.038], [2.536, 0.963, 20.431], [6.428, 3.442, 13.997], [6.18, 8.982, 23.083], [9.679, 8.985, 23.071], [7.885, 7.449, 20.469], [0.876, 2.144, 20.44], [7.986, 8.91, 19.048], [4.431, 6.315, 24.182], [2.674, 7.613, 24.552], [9.673, 2.365, 24.563], [7.926, 7.57, 22.592], [9.729, 4.865, 19.292], [0.914, 8.931, 19.05], [9.681, 5.176, 24.605], [4.43, 4.844, 22.792], [6.188, 3.432, 20.958], [9.681, 7.616, 24.542], [0.97, 7.432, 20.461], [4.427, 2.317, 22.602], [2.679, 8.981, 23.077], [6.29, 4.517, 17.265], [6.148, 6.209, 20.642], [7.572, 5.4, 15.217], [6.16, 8.729, 20.907], [4.428, 7.411, 20.496], [9.682, -0.079, 24.603], [6.18, 5.169, 24.605], [9.601, 6.275, 20.69], [0.437, 1.051, 18.572], [7.984, 2.122, 20.477], [2.676, -0.081, 24.606], [2.779, 6.193, 20.646], [7.93, 4.848, 22.79], [0.932, 7.57, 22.588], [6.177, 2.362, 24.556], [9.678, 3.732, 23.086], [6.298, 0.984, 20.504], [0.884, 3.582, 18.974], [7.88, 2.54, 16.189], [4.952, 5.094, 15.299], [9.642, 0.038, 16.153], [7.843, 6.198, 18.732], [6.257, 7.112, 16.795], [5.816, 7.383, 13.894], [6.12, 5.505, 13.379], [2.738, 4.744, 17.042], [5.07, 2.198, 16.046], [4.702, 6.246, 16.717], [1.546, 4.399, 15.71], [8.944, 7.629, 16.17], [8.123, 6.199, 16.704], [4.601, 9.731, 14.414], [2.538, 4.249, 14.19], [7.166, 9.688, 14.552], [6.37, 3.362, 15.758], [3.582, 7.392, 16.227], [9.041, 9.308, 14.53], [7.836, 5.556, 12.42], [4.446, 0.8, 18.851], [4.478, 0.159, 16.154], [0.945, 6.064, 18.961], [6.143, 10.005, 19.059], [9.385, 5.026, 17.194], [0.653, 5.784, 15.434], [8.31, 1.011, 18.627], [6.013, 10.014, 17.086]]}, "run_times": ["melt and quench of 2 cells with the learned potential PET-MAD, 64 runs (172 atoms): 2,144 to 6,633 s each on 4 vCPUs (AMD EPYC, Intel Xeon).", "r²SCAN relaxation, 127 runs (172 atoms): 118 to 975 s each on 16 vCPUs (AMD EPYC, Intel Xeon).", "HSE06 single point, 4 runs (172 atoms): 532 to 841 s each on 16 vCPUs (AMD EPYC)."]}